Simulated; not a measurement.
{"material": "amorphous SiO₂/largely crystalline HfO₂ with an oxide layer of 75% Ta and 25% Li", "family": "dipole layers between amorphous silica and largely crystalline hafnia", "design": {"dopant": "Li", "codopant": "Ta", "share": 75}, "added_cations_1e14_per_cm2": {"Li": 1.81, "Ta": 5.44}, "method": "Learned potentials made this structure. NEP89 quenched the two films, and PET-MAD relaxed them, and then, with every mass set to 25 u, melted the middle of the stack at 5000 K, held it at 3200 K for 4.5 ps, cooled it to 1400 K in 9 ps and then to 100 K, and relaxed it. r²SCAN at 500 eV (PAW, Γ point, dipole correction) then relaxed it for up to 12 steps, towards 0.12 eV/Å. Atoms tagged 0 stayed where the potentials put them, and those tagged 2 moved as one body. The undoped stacks' and crystalline oxides' values were calculated beforehand in the DFT code, with the same PAW files. A threshold shift is the vacuum step of a blank, which is the same stack with a layer of HfO₂, less this stack's.", "check_against_measurements": "This method missed its check: for six elements, differences between mean shifts were 0.32 V off, where 0.25 was allowed and predicting no change gives 0.44. That supports a large change's direction, and not its size. The other quantities are unchecked. No measured shift was compared for Li.", "limits": "There is no silicon channel, gate metal or fixed charge, and the layer was put at the interface by hand. The potentials have no explicit long-range electrostatics. PET-MAD's energies favour large dipoles more than r²SCAN's do, so it probably exaggerates differences between layers. The slab's free faces can set its gap. The melt's height is fixed by an assumed volume for each oxide, which the added thickness mostly repeats.", "note": "This is one small glass. Its step scatters from glass to glass by 0.6 to 1.2 V, depending on the layer, so only the mean of many is a prediction. A state's shares are as the DFT code divides it among the atoms, and another division would give other shares.", "zero_of_the_shifts": "The blank only adds HfO₂ to HfO₂, which should shift nothing, yet its vacuum step lies 0.26 ± 0.05 V from that of the stack with no layer, for an unknown cause. So the zero of these shifts is unsure by about that much, and those from the blank were mostly more negative than the measured ones.", "threshold_shift_of_all_cells_V": {"mean": -0.517, "standard_error": 0.08, "cells": 126, "mean_from_the_stack_with_no_layer": -0.257}, "r2SCAN": {"vacuum_step_hafnia_less_silica_eV": 0.005, "slab_gap_eV": 3.159, "highest_filled_state_shares": {"Si": 0.0, "O": 0.95, "Hf": 0.05, "Ta": 0.0, "Li": 0.0}, "lowest_empty_state_shares": {"Si": 0.03, "O": 0.35, "Hf": 0.01, "Ta": 0.6, "Li": 0.01}, "threshold_shift_V": -1.397, "largest_force_left_eV_per_angstrom": 0.07, "dopants": {"Li": {"effective_coordination_number": 3.34, "oxygen_bond_angstrom": 1.981, "share_of_its_oxygens_on_Si": 0.29, "share_of_its_oxygens_on_Hf": 0.57}, "Ta": {"effective_coordination_number": 5.02, "oxygen_bond_angstrom": 1.937, "share_of_its_oxygens_on_Si": 0.21, "share_of_its_oxygens_on_Hf": 0.58}}, "Si_O_Si_bridges": 45, "oxygens_on_one_Si": 6, "O_O_bonds": 0}, "structure_from_the_learned_potentials": {"cell_angstrom": [10.5, 10.5, 29.0], "elements": "Si O O O O O O O O O Si Si O Si O O O O O Si O O Si Si Si O O Si O O O O O Si Si Si Si O O O Si O Si O O Si O Si O O O O O O O Si Si O O Si O Si Si O O Si O O O O O Si Hf Hf O Hf Hf O O O Hf O Hf O O O O O O O O O O O Hf Hf O O O O O O O O O O O Hf O O O Hf O Hf Hf O Hf O O Hf O Hf Hf O O Hf O O Hf O O Hf Hf O Hf O O O Hf O Hf O O Hf O O O Ta O Li O O Ta O Ta Ta Ta O O O Ta O O Li O O O O", "tags": "010010000000111110100001100110100011110101010110101010110010011000011110111212122212222222211122112221121221121212111212122211122111212111121221111111111111111111111111", "positions_angstrom": [[1.001, 0.464, 6.186], [0.676, 9.166, 9.956], [0.733, 9.462, 5.56], [10.414, 1.648, 5.845], [1.984, 8.931, 14.86], [9.079, 9.995, 8.524], [3.467, 5.588, 7.399], [7.79, 6.24, 5.198], [2.524, 7.428, 5.573], [0.857, 7.606, 7.511], [3.625, 1.691, 6.65], [9.263, 5.832, 5.781], [10.19, 2.681, 12.156], [4.332, 8.278, 10.42], [5.993, 1.692, 12.586], [6.77, 4.013, 11.662], [7.317, 6.697, 11.628], [1.061, 4.887, 7.748], [1.138, 0.738, 13.302], [0.24, 6.236, 8.141], [2.949, 3.075, 7.137], [9.174, 3.035, 7.878], [0.988, 7.881, 5.909], [7.818, 5.202, 11.17], [2.722, 3.891, 11.177], [4.939, 6.402, 5.25], [7.831, 2.153, 5.82], [1.146, 2.281, 12.823], [0.447, 6.524, 9.699], [4.55, 7.909, 7.33], [5.184, 1.966, 10.149], [6.599, 3.22, 7.878], [0.977, 0.293, 7.792], [2.572, 4.368, 8.011], [9.404, 1.804, 11.049], [0.073, 10.365, 9.057], [0.275, 5.717, 12.333], [5.139, 8.233, 11.823], [10.41, 6.859, 5.188], [2.804, 7.735, 10.489], [3.802, 6.824, 6.365], [8.202, 2.4, 10.134], [9.294, 2.764, 6.254], [7.868, 4.87, 9.554], [5.089, 1.95, 5.982], [6.772, 8.234, 11.706], [2.828, 4.127, 9.58], [7.906, 3.385, 8.855], [1.569, 3.207, 14.079], [3.947, 0.714, 7.883], [2.168, 2.426, 11.569], [9.305, 6.053, 7.405], [10.471, 1.112, 10.076], [6.349, 5.993, 7.36], [1.646, 4.967, 11.794], [5.562, 2.892, 11.494], [7.565, 9.588, 8.854], [6.233, 4.165, 5.423], [7.39, 9.044, 10.405], [6.339, 5.727, 5.754], [6.504, 0.295, 8.628], [4.987, 0.631, 9.164], [1.174, 7.749, 10.512], [2.498, 0.951, 5.738], [7.126, 8.416, 7.835], [6.422, 2.822, 6.291], [9.533, 4.225, 5.529], [9.372, 5.174, 11.665], [5.33, 7.275, 9.574], [4.253, 3.835, 11.76], [4.39, 9.835, 9.95], [5.906, 7.376, 8.065], [1.541, 5.286, 19.355], [8.705, 2.736, 19.652], [5.428, 9.133, 18.099], [8.771, 6.891, 23.383], [5.451, 7.959, 19.715], [1.767, 8.145, 21.798], [6.003, 5.712, 16.425], [1.77, 0.171, 21.993], [3.52, 9.558, 22.282], [5.27, 8.146, 21.8], [7.016, 5.371, 18.217], [0.023, 5.741, 23.806], [3.52, 2.934, 23.753], [8.77, 5.419, 21.997], [0.02, 8.181, 23.755], [5.268, 2.895, 21.797], [7.016, 2.933, 23.753], [7.019, 8.184, 23.758], [3.521, 0.494, 23.807], [8.506, 6.486, 17.377], [3.14, 4.218, 20.144], [8.813, 9.052, 18.198], [3.52, 4.306, 22.282], [0.02, 9.556, 22.285], [3.818, 9.262, 20.14], [0.265, 7.26, 16.285], [0.02, 2.933, 23.751], [7.019, 0.494, 23.811], [1.77, 2.896, 21.797], [3.7, 1.564, 19.89], [10.369, 1.57, 19.957], [3.521, 5.744, 23.809], [2.419, 1.23, 15.951], [8.769, 8.146, 21.8], [5.272, 0.17, 21.993], [7.015, 10.42, 18.294], [0.05, 1.732, 15.756], [5.269, 5.42, 21.994], [8.772, 1.247, 17.926], [7.019, 9.556, 22.287], [2.364, 6.095, 17.711], [1.771, 6.891, 23.38], [5.388, 2.664, 19.617], [0.154, 6.66, 19.593], [10.372, 0.019, 18.646], [8.769, 0.169, 21.998], [5.296, 3.869, 18.014], [5.27, 1.641, 23.38], [2.755, 8.887, 17.527], [8.77, 1.642, 23.382], [5.269, 6.891, 23.383], [7.018, 5.745, 23.807], [7.22, 6.779, 19.702], [3.714, 10.38, 18.533], [1.682, 3.372, 18.074], [0.02, 0.494, 23.807], [1.771, 1.643, 23.38], [8.327, 3.764, 17.929], [10.334, 9.323, 20.193], [1.804, 2.327, 19.795], [7.018, 4.307, 22.282], [7.458, 9.787, 16.286], [0.021, 4.307, 22.281], [0.232, 9.788, 16.773], [7.018, 4.088, 20.113], [7.057, 1.521, 19.761], [9.05, 7.722, 19.73], [1.773, 5.421, 21.99], [9.373, 5.74, 15.585], [3.516, 8.185, 23.752], [8.769, 2.895, 21.798], [8.864, 2.721, 16.201], [8.163, 4.233, 15.194], [7.821, 1.485, 14.818], [4.877, 6.33, 18.659], [2.12, 7.658, 16.355], [8.622, 0.732, 12.001], [10.176, 7.999, 13.662], [3.595, 6.695, 15.633], [1.79, 0.609, 18.616], [7.348, 0.577, 13.313], [3.429, 3.89, 16.106], [4.276, 5.463, 16.978], [8.99, 8.773, 16.117], [1.021, 0.052, 15.099], [0.081, 5.812, 13.903], [0.056, 4.142, 16.253], [9.747, 9.742, 14.563], [1.672, 3.054, 16.044], [0.562, 7.354, 11.977], [0.116, 4.037, 20.122], [4.78, 2.551, 16.689], [7.017, 9.352, 20.106], [7.123, 9.193, 13.008], [5.312, 1.162, 17.936], [8.561, 7.465, 14.841]]}, "structure_after_r2SCAN": {"cell_angstrom": [10.5, 10.5, 29.0], "elements": "Si O O O O O O O O O Si Si O Si O O O O O Si O O Si Si Si O O Si O O O O O Si Si Si Si O O O Si O Si O O Si O Si O O O O O O O Si Si O O Si O Si Si O O Si O O O O O Si Hf Hf O Hf Hf O O O Hf O Hf O O O O O O O O O O O Hf Hf O O O O O O O O O O O Hf O O O Hf O Hf Hf O Hf O O Hf O Hf Hf O O Hf O O Hf O O Hf Hf O Hf O O O Hf O Hf O O Hf O O O Ta O Li O O Ta O Ta Ta Ta O O O Ta O O Li O O O O", "tags": "010010000000111110100001100110100011110101010110101010110010011000011110111212122212222222211122112221121221121212111212122211122111212111121221111111111111111111111111", "positions_angstrom": [[1.001, 0.464, 6.186], [0.642, 9.133, 9.98], [0.733, 9.462, 5.56], [10.414, 1.648, 5.845], [1.748, 8.508, 14.676], [9.079, 9.995, 8.524], [3.467, 5.588, 7.399], [7.79, 6.24, 5.198], [2.524, 7.428, 5.573], [0.857, 7.606, 7.511], [3.625, 1.691, 6.65], [9.263, 5.832, 5.781], [10.154, 2.563, 12.148], [4.286, 8.235, 10.392], [5.938, 1.589, 12.524], [6.717, 3.948, 11.62], [7.278, 6.62, 11.589], [1.061, 4.887, 7.748], [1.116, 0.497, 13.099], [0.24, 6.236, 8.141], [2.949, 3.075, 7.137], [9.174, 3.035, 7.878], [0.988, 7.881, 5.909], [7.79, 5.128, 11.172], [2.685, 3.793, 11.155], [4.939, 6.402, 5.25], [7.831, 2.153, 5.82], [1.132, 2.066, 12.708], [0.389, 6.51, 9.696], [4.55, 7.909, 7.33], [5.138, 1.941, 10.114], [6.599, 3.22, 7.878], [0.977, 0.293, 7.792], [2.572, 4.368, 8.011], [9.358, 1.737, 11.021], [0.078, 10.339, 9.061], [0.259, 5.586, 12.355], [5.082, 8.16, 11.794], [10.41, 6.859, 5.188], [2.758, 7.692, 10.456], [3.802, 6.824, 6.365], [8.18, 2.377, 10.111], [9.294, 2.764, 6.254], [7.867, 4.856, 9.549], [5.089, 1.95, 5.982], [6.713, 8.137, 11.654], [2.84, 4.118, 9.571], [7.906, 3.385, 8.855], [1.586, 2.965, 13.956], [3.947, 0.714, 7.883], [2.117, 2.306, 11.43], [9.305, 6.053, 7.405], [10.454, 1.099, 10.044], [6.349, 5.993, 7.36], [1.608, 4.857, 11.771], [5.512, 2.822, 11.487], [7.565, 9.588, 8.854], [6.233, 4.165, 5.423], [7.351, 8.985, 10.378], [6.339, 5.727, 5.754], [6.504, 0.295, 8.628], [4.976, 0.602, 9.159], [1.128, 7.702, 10.536], [2.498, 0.951, 5.738], [7.126, 8.416, 7.835], [6.422, 2.822, 6.291], [9.533, 4.225, 5.529], [9.336, 5.087, 11.679], [5.303, 7.235, 9.555], [4.194, 3.734, 11.782], [4.383, 9.788, 9.919], [5.906, 7.376, 8.065], [1.377, 4.748, 19.204], [8.563, 2.142, 19.49], [5.272, 8.622, 17.918], [8.597, 6.263, 23.196], [5.286, 7.429, 19.544], [1.593, 7.518, 21.612], [5.881, 5.271, 16.339], [1.596, -0.457, 21.806], [3.346, 8.93, 22.095], [5.096, 7.518, 21.614], [6.809, 4.794, 18.162], [-0.151, 5.114, 23.619], [3.346, 2.307, 23.566], [8.596, 4.791, 21.81], [-0.154, 7.553, 23.568], [5.094, 2.267, 21.61], [6.842, 2.306, 23.566], [6.845, 7.556, 23.571], [3.347, -0.134, 23.62], [8.419, 5.868, 17.482], [2.984, 3.617, 19.954], [8.632, 8.564, 17.912], [3.346, 3.678, 22.095], [-0.154, 8.928, 22.098], [3.623, 8.67, 19.944], [0.038, 7.006, 16.301], [-0.153, 2.305, 23.564], [6.845, -0.134, 23.625], [1.596, 2.268, 21.61], [3.532, 0.977, 19.748], [10.222, 0.966, 19.843], [3.347, 5.116, 23.622], [2.288, 0.817, 15.75], [8.595, 7.518, 21.614], [5.098, -0.458, 21.806], [6.843, 9.924, 18.129], [-0.047, 1.439, 15.455], [5.095, 4.792, 21.807], [8.683, 0.766, 17.779], [6.846, 8.928, 22.1], [2.144, 5.593, 17.509], [1.598, 6.263, 23.194], [5.197, 2.108, 19.442], [-0.039, 6.054, 19.492], [10.226, -0.522, 18.499], [8.595, -0.458, 21.811], [5.132, 3.358, 17.865], [5.097, 1.013, 23.194], [2.579, 8.403, 17.306], [8.596, 1.014, 23.195], [5.095, 6.263, 23.196], [6.844, 5.117, 23.62], [6.996, 6.205, 19.607], [3.557, 9.849, 18.385], [1.548, 2.827, 17.896], [-0.153, -0.134, 23.62], [1.597, 1.015, 23.193], [8.165, 3.243, 17.818], [10.137, 8.694, 19.967], [1.642, 1.764, 19.625], [6.844, 3.679, 22.095], [7.242, 9.524, 16.058], [-0.153, 3.679, 22.094], [0.04, 9.546, 16.514], [6.831, 3.492, 19.947], [6.883, 0.954, 19.576], [8.851, 7.129, 19.445], [1.599, 4.793, 21.803], [9.242, 5.445, 15.624], [3.342, 7.557, 23.565], [8.595, 2.267, 21.611], [8.794, 2.404, 16.076], [8.096, 3.925, 15.104], [7.692, 1.248, 14.742], [4.627, 5.816, 18.531], [1.927, 7.188, 16.163], [8.552, 0.626, 11.896], [9.939, 7.737, 13.521], [3.436, 6.235, 15.463], [1.633, 0.066, 18.435], [7.279, 0.416, 13.204], [3.34, 3.428, 15.951], [4.127, 5.022, 16.801], [8.821, 8.602, 15.865], [0.926, -0.294, 14.87], [0.054, 5.666, 13.923], [-0.03, 3.82, 16.158], [9.576, 9.504, 14.277], [1.553, 2.666, 15.91], [0.532, 7.238, 11.984], [-0.02, 3.431, 19.909], [4.62, 2.055, 16.538], [6.885, 8.772, 19.895], [7.083, 9.035, 12.972], [5.121, 0.66, 17.77], [8.386, 7.132, 14.807]]}, "run_times": ["melt and quench of 2 cells with the learned potential PET-MAD, 64 runs (168 atoms): 2,199 to 11,601 s each on 4 vCPUs (AMD EPYC, Intel Xeon).", "r²SCAN relaxation, 127 runs (168 atoms): 124 to 690 s each on 16 vCPUs (AMD EPYC, Intel Xeon).", "HSE06 single point, 4 runs (168 atoms): 436 to 1,161 s each on 16 vCPUs (AMD EPYC, Intel Xeon)."]}